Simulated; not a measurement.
{"formula": "BiCrNbO6", "space_group": "Cmm2", "property": "phonon spectrum", "method": {"name": "harmonic phonons by finite displacements in r²SCAN+U", "program": "The DFT code for the forces and phonopy 4.13 for the interpolation, with our own scripts for the force constants and sums", "known_error": "In our tests of r²SCAN on magnetic insulators, mostly with a U, the highest optical frequency at Γ, without any longitudinal shift, was typically 1% from the measured one and at worst 35% (17 crystals), and the entropy, which lacks the spins' part, up to 22% too low (4)."}, "notes": ["The force constants are from frozen waves at 6 distinct wavevectors, on a superlattice that is at least 9 Å across.", "The sums over the modes are given whether or not the crystal survives to each temperature, and leave out anharmonicity, thermal expansion and the spins' part.", "The forces are those of its calculated ferrimagnetic order at 0 K.", "An instability between the calculated wavevectors could be missed, as could a weak one to a uniform strain.", "The Debye temperature is that of a Debye spectrum with the same mean frequency, and can lie far from the usual one, which rests on the sound waves.", "A negative frequency is an imaginary one.", "Wavevectors q are in the reciprocal axes of the conventional cell.", "The vibrations are calculated without spin–orbit coupling, which can shift them with such heavy atoms.", "The remaining notes are on the crystal's structure and ground state.", "In our tests on oxides, the gap in r²SCAN with a U missed measured ones by 0.5 eV on average, and was about as often too wide as too narrow.", "r²SCAN+U can choose the wrong magnetic order, or give one to a crystal that really has none."], "caution": "Some of these results are doubtful; see the notes after them.", "values": {"has_imaginary_modes": false, "highest_frequency_cm-1": 807, "optical_frequencies_at_gamma_cm-1": [41, 48, 108, 118, 128, 136, 157, 160, 177, 191, 201, 206, 209, 227, 243, 244, 270, 274, 275, 278, 288, 296, 326, 330, 331, 366, 367, 372, 376, 382, 388, 400, 420, 444, 456, 460, 468, 473, 486, 507, 515, 520, 527, 552, 575, 603, 625, 630, 680, 771, 800], "frequencies_at_zone_boundary_cm-1": {"q = (1, 0, 0)": [27, 41, 64, 89, 89, 103, 135, 152, 153, 160, 171, 188, 193, 201, 222, 228, 231, 237, 238, 250, 281, 281, 285, 296, 304, 314, 332, 332, 339, 344, 371, 383, 388, 393, 405, 412, 442, 447, 467, 471, 474, 483, 498, 501, 509, 520, 530, 604, 631, 636, 653, 692, 767, 796], "q = (1, 0, 1/2)": [38, 42, 61, 98, 116, 128, 130, 139, 151, 159, 182, 189, 193, 201, 209, 216, 222, 232, 243, 250, 259, 280, 287, 295, 304, 323, 330, 343, 344, 357, 359, 378, 388, 402, 412, 421, 428, 460, 461, 478, 485, 486, 490, 498, 511, 515, 523, 602, 631, 636, 657, 690, 768, 796], "q = (0, 0, 1/2)": [38, 39, 41, 64, 101, 111, 119, 119, 127, 150, 151, 171, 184, 194, 212, 214, 235, 241, 246, 250, 274, 277, 281, 297, 300, 318, 341, 345, 360, 369, 371, 385, 392, 392, 414, 447, 452, 461, 472, 475, 479, 488, 507, 510, 524, 552, 568, 590, 606, 630, 635, 698, 772, 801], "q = (1/2, 1/2, 1/2)": [72, 90, 90, 99, 106, 128, 134, 141, 148, 152, 180, 189, 192, 204, 210, 223, 230, 237, 254, 255, 268, 272, 278, 298, 300, 314, 327, 343, 350, 358, 375, 396, 398, 415, 428, 440, 449, 456, 483, 495, 497, 502, 504, 515, 541, 543, 583, 585, 598, 617, 657, 730, 757, 780], "q = (1/2, 1/2, 0)": [75, 80, 82, 103, 110, 117, 130, 145, 147, 160, 174, 179, 188, 203, 217, 220, 227, 235, 249, 258, 280, 285, 292, 300, 314, 317, 321, 330, 347, 360, 380, 381, 395, 407, 436, 440, 447, 456, 483, 487, 495, 505, 512, 522, 539, 543, 580, 590, 599, 611, 658, 727, 760, 781]}, "dispersion_cm-1": {"(ζ, 0, 0)": {"ζ = 0": [0, 0, 0, 41, 48, 108, 118, 128, 136, 157, 160, 177, 191, 201, 206, 209, 227, 243, 244, 270, 274, 275, 278, 288, 295, 326, 330, 331, 366, 367, 372, 376, 382, 388, 400, 420, 444, 456, 460, 468, 473, 486, 507, 515, 520, 527, 552, 575, 603, 625, 630, 680, 771, 800], "ζ = 1/2*": [61, 69, 80, 93, 105, 130, 136, 149, 170, 176, 179, 187, 199, 207, 215, 222, 234, 243, 254, 262, 266, 277, 291, 292, 296, 315, 322, 341, 341, 362, 364, 377, 391, 406, 407, 433, 446, 449, 465, 478, 491, 497, 511, 515, 528, 535, 560, 589, 616, 643, 664, 726, 778, 807], "ζ = 1": [27, 41, 64, 89, 89, 103, 135, 152, 153, 160, 171, 188, 193, 201, 222, 228, 231, 237, 238, 250, 281, 281, 285, 296, 304, 314, 332, 332, 339, 344, 371, 383, 388, 393, 405, 412, 442, 447, 467, 471, 474, 483, 498, 501, 509, 520, 530, 604, 631, 636, 653, 692, 767, 796]}, "(0, ζ, 0)": {"ζ = 0": [0, 0, 0, 41, 48, 108, 118, 128, 136, 157, 160, 177, 191, 201, 206, 209, 227, 243, 244, 270, 274, 275, 278, 288, 295, 326, 330, 331, 366, 367, 372, 376, 382, 388, 400, 420, 444, 456, 460, 468, 473, 486, 507, 515, 520, 527, 552, 575, 603, 625, 630, 680, 771, 800], "ζ = 1/2*": [-35, 52, 59, 87, 91, 104, 110, 117, 131, 148, 161, 166, 190, 199, 206, 207, 235, 237, 259, 260, 271, 292, 300, 306, 310, 316, 317, 344, 353, 360, 380, 393, 394, 412, 418, 435, 443, 461, 469, 479, 484, 502, 511, 520, 521, 524, 528, 572, 598, 628, 633, 639, 744, 805], "ζ = 1": [27, 41, 64, 89, 89, 103, 135, 152, 153, 160, 171, 188, 193, 201, 222, 228, 231, 237, 238, 250, 281, 281, 285, 296, 304, 314, 332, 332, 339, 344, 371, 383, 388, 393, 405, 412, 442, 447, 467, 471, 474, 483, 498, 501, 509, 520, 530, 604, 631, 636, 653, 692, 767, 796]}, "(0, 0, ζ)": {"ζ = 0": [0, 0, 0, 41, 48, 108, 118, 128, 136, 157, 160, 177, 191, 201, 206, 209, 227, 243, 244, 270, 274, 275, 278, 288, 295, 326, 330, 331, 366, 367, 372, 376, 382, 388, 400, 420, 444, 456, 460, 468, 473, 486, 507, 515, 520, 527, 552, 575, 603, 625, 630, 680, 771, 800], "ζ = 1/4*": [24, 30, 42, 52, 57, 115, 119, 124, 128, 154, 167, 169, 186, 198, 206, 222, 227, 239, 245, 259, 278, 280, 282, 290, 297, 320, 334, 340, 362, 369, 371, 384, 387, 397, 418, 433, 448, 451, 468, 471, 474, 487, 499, 513, 525, 545, 552, 576, 605, 630, 632, 690, 772, 802], "ζ = 1/2": [38, 39, 41, 64, 101, 111, 119, 119, 127, 150, 151, 171, 184, 194, 212, 214, 235, 241, 246, 250, 274, 277, 281, 297, 300, 318, 341, 345, 360, 369, 371, 385, 392, 392, 414, 447, 452, 461, 472, 475, 479, 488, 507, 510, 524, 552, 568, 590, 606, 630, 635, 698, 772, 801]}}, "density_of_states": {"bin_width_cm-1": 50, "percent_of_modes": [1, 6, 9, 8, 10, 10, 9, 8, 7, 9, 8, 4, 4, 2, 1, 3, 1]}, "mean_frequency_cm-1": 351, "mean_frequency_by_element_cm-1": {"Bi": 128, "Cr": 295, "Nb": 232, "O": 418}, "debye_temperature_of_the_mean_frequency_K": 674, "widest_gap_cm-1": 13, "branch_groups": [{"branches": 52, "range_cm-1": [0, 730], "kinetic_energy_percent": {"O": 65, "Bi": 12, "Cr": 11, "Nb": 11}}, {"branches": 2, "range_cm-1": [743, 807], "kinetic_energy_percent": {"O": 98}}], "zero_point_energy_meV_per_atom": 65.3, "vibrational_free_energy_meV_per_atom": {"50 K": 65, "100 K": 64, "200 K": 55, "298 K": 38, "600 K": -49, "1000 K": -219}, "vibrational_entropy_J_per_K_mol_atoms": {"50 K": 1.4, "100 K": 4.8, "200 K": 12.6, "298 K": 19.5, "600 K": 34.6, "1000 K": 46.8}, "isochoric_heat_capacity_J_per_K_mol_atoms": {"50 K": 2.8, "100 K": 7.6, "200 K": 15.2, "298 K": 19.2, "600 K": 23.2, "1000 K": 24.3}, "isochoric_specific_heat_at_298_K_J_per_g_K": 0.385, "mean_on_site_force_constant_N_per_m": {"Bi": 302, "Cr": 306, "Nb": 399, "O": 192}, "rms_displacement_along_one_axis_at_298_K_Å": null, "rms_displacement_along_one_axis_at_0_K_Å": null, "rms_displacement_by_axis_at_298_K_Å": null}, "structure": {"cell": {"a": 6.701, "b": 6.844, "c": 9.562}, "sites": [["Bi", "2a", 0, 0, 0], ["Bi", "2b", 0, 0.5, 0.4867], ["Cr", "2a", 0, 0, 0.3298], ["Cr", "2b", 0, 0.5, 0.8172], ["Nb", "2a", 0, 0, 0.6621], ["Nb", "2b", 0, 0.5, 0.1525], ["O", "4d", 0.1841, 0, 0.4907], ["O", "4d", 0.2074, 0, 0.7953], ["O", "4d", 0.2098, 0, 0.1827], ["O", "4e", 0, 0.2958, 0.3191], ["O", "4e", 0, 0.3027, 0.6607], ["O", "4e", 0, 0.328, 0.9906]], "relaxed_in": "r²SCAN+U (U = 1 eV on Cr)", "starting_structure": "a calculated one from the Alexandria database"}, "ground_state": {"method": "r²SCAN+U", "program": "dft", "energy_above_hull_meV_per_atom": 120, "magnetic_order": "ferrimagnetic"}, "notes_on_the_results": {"notes": ["With so small a gap the electrons are smeared by 0.15 eV, as a metal's are, which can put some of them across it.", "The band gap in r²SCAN+U is too small for Born charges, so the LO–TO splitting is left out near Γ, and the top of each band of modes may be too low. So may the highest frequency, and any gap between the bands may be too wide or not be real.", "No mode is imaginary at the wavevectors that were calculated. Between them the interpolation dips to 44i cm⁻¹ in a few modes, which is probably its own error. Calculated directly at q = (0, 2/5, 0), where it gave 43i, the lowest mode is 25 cm⁻¹.", "The zone's boundary is listed only where a wave doubles the cell. The softest mode there has 62% of its kinetic energy on Bi and 34% on Nb, and moves the atoms mostly along b. Nb moves furthest.", "The displacements are unsettled and may be far off, and the sums at 50 to 200 K are less sure than the rest, since they rest on the longest waves, which the interpolation makes too soft.", "The dispersion's lines are in the reciprocal axes of the conventional cell, and run from Γ up to the wave that doubles the primitive cell. A point with * is interpolated, which is least sure for the lowest branches, and can make a real mode imaginary. On a superlattice under 10 Å across, a low mode with * can be off by half or more, as one was in our test of HfVGe. Here the interpolation may well make the lowest modes too soft. Without the LO–TO splitting, its longitudinal modes may be too low at ζ = 0, and any interpolated point is less sure.", "The remaining notes are on the crystal's structure and ground state.", "The crystal's relaxation began in space group P4_2nm with 18 atoms in the primitive cell, and didn't keep that symmetry.", "Its opposed Cr moments are equal, as in an antiferromagnet, and it counts as ferrimagnetic only because no symmetry relates their sites.", "Against the structure on which the magnetic orders were first compared, the lowest one's relaxation strains the crystal by up to 1.1% and shifts atoms by up to 0.15 Å."]}, "run_times": {"this_property": ["r²SCAN+U single point, 153 runs (spin-polarised): from 74 s (36 atoms, 120 k-points) to 31 min (180 atoms, 20 k-points) on 16 vCPUs, summing to 16 h.", "r²SCAN+U single point, 10 runs (180 atoms, 20 k-points, spin-polarised): 9.1 to 20 min each on 32 vCPUs (Intel Xeon), summing to 2.2 h.", "phonopy, phonon spectrum and thermal properties from given force constants (18 atoms): 1 s on 4 vCPUs (AMD EPYC).", "phonopy, phonon density of states from given force constants (18 atoms): 1 s on 4 vCPUs (AMD EPYC).", "phonopy, phonon dispersion from given force constants (18 atoms): 1 s on 4 vCPUs (AMD EPYC).", "Together these used 327 vCPU-hours."]}}